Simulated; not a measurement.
{"formula": "Tl4Mg3MnF12", "space_group": "Im-3m", "property": "Bader charges", "method": {"name": "r²SCAN+U (U = 1.7 eV on Mn), with Bader's analysis of the density", "program": "our DFT code", "known_error": "In our tests on over 100 crystals, our DFT code's and VASP's mean charges of an element differed by 0.01 e in the median, and by about 0.3 e at most, in perchlorates, where our DFT code's match a calculation with all the electrons."}, "notes": ["A Bader charge is not an oxidation state: in a salt it's usually smaller, and in an alloy it also counts how the atoms share the space.", "Our own script averages the atoms' charges, and gives any maximum of the density on a bond between two like atoms of a non-metal or metalloid to those atoms.", "The values leave out spin–orbit coupling.", "The remaining notes are on the crystal's structure and ground state.", "In our tests on five chlorides and bromides, the gap in r²SCAN with a U was up to 1.5 eV too narrow. We have tested no fluoride, whose gap may be several eV too narrow.", "With spin–orbit coupling a gap in r²SCAN+U is usually too narrow, so it needn't be nearer the real one than the gap without.", "r²SCAN+U can choose the wrong magnetic order, or give one to a crystal that really has none."], "caution": "The crystal's structure or ground state is in some doubt; see the notes after the results.", "values": {"mean_charges_e": {"Tl": 0.87, "Mg": 1.8, "Mn": 1.65, "F": -0.88}, "mean_basin_volumes_Å3": {"Tl": 23.9, "Mg": 4.7, "Mn": 9.6, "F": 13.4}}, "structure": {"cell": {"a": 8.241}, "sites": [["Tl", "8c", 0.25, 0.25, 0.25], ["Mg", "6b", 0, 0.5, 0.5], ["Mn", "2a", 0, 0, 0], ["F", "12d", 0.25, 0, 0.5], ["F", "12e", 0.2588, 0, 0]], "relaxed_in": "r²SCAN+U (U = 1.7 eV on Mn)", "starting_structure": "a calculated one from the Alexandria database"}, "ground_state": {"method": "r²SCAN+U", "program": "our DFT code", "energy_above_hull_meV_per_atom": 2, "magnetic_order": "ferromagnetic", "kind_of_order_is_decided_in_this_method": false}, "notes_on_the_results": {"notes": ["The remaining notes are on the crystal's structure and ground state.", "The magnetic order is undecided, since the lowest states are too close to rank with confidence. The spins lie 7.1 Å or more apart and hardly couple, so they would be paramagnetic at all but the lowest temperatures.", "The gap depends on the order: in r²SCAN+U and on the same k-points, another state, with opposed spins and no net moment, has a gap that is 0.09 eV wider."]}, "run_times": {"this_property": ["Our DFT code, r²SCAN+U single point with Bader charges (20 atoms, 6×6×6 k-mesh, spin-polarised): 43 s on 4 vCPUs (Intel Xeon)."]}}